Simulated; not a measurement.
{"formula": "Rb2Pu3Se6", "space_group": "C2/m", "property": "Bader charges", "method": {"name": "r²SCAN+rVV10, with Bader's analysis of the density", "program": "our DFT code", "known_error": "In our tests on over 100 crystals, our DFT code's and VASP's mean charges of an element differed by 0.01 e in the median, and by about 0.3 e at most, in perchlorates, where our DFT code's match a calculation with all the electrons."}, "notes": ["A Bader charge is not an oxidation state: in a salt it's usually smaller, and in an alloy it also counts how the atoms share the space.", "Our own script averages the atoms' charges, and gives any maximum of the density on a bond between two like atoms of a non-metal or metalloid to those atoms.", "Electrons between the atoms, as in an electride, count as an atom's unless the density has a maximum there.", "The values leave out spin–orbit coupling.", "The remaining notes are on the crystal's structure and ground state.", "A partly filled 5f shell has several states in r²SCAN, and a calculation can end in one that is up to 0.1 eV per atom above the lowest, with another gap and another ranking of the magnetic orders.", "r²SCAN puts the filled 5f levels of plutonium too high and the empty ones too low, which can close a gap, and then makes its magnetic order unreliable.", "r²SCAN+rVV10 can give a metal moments that are too large, or that the real one lacks, and can choose the wrong order."], "caution": "The crystal's structure or ground state is in some doubt; see the notes after the results.", "values": {"mean_charges_e": {"Rb": 0.81, "Pu": 1.78, "Se": -1.16}, "mean_basin_volumes_Å3": {"Rb": 29.5, "Pu": 21.1, "Se": 38.6}}, "structure": {"cell": {"a": 7.365, "b": 12.618, "c": 8.333, "beta": 106.48}, "sites": [["Rb", "4g", 0, 0.167, 0], ["Pu", "2c", 0, 0, 0.5], ["Pu", "4h", 0, 0.3347, 0.5], ["Se", "4i", 0.2676, 0, 0.3037], ["Se", "8j", 0.2312, 0.1696, 0.6924]], "relaxed_in": "r²SCAN+rVV10", "starting_structure": "a calculated one from the Alexandria database"}, "ground_state": {"method": "r²SCAN+rVV10", "program": "our DFT code", "energy_above_hull_meV_per_atom": 18, "magnetic_order": "ferromagnetic"}, "notes_on_the_results": {"notes": ["The basins leave out 5% of the cell, where the density is under 0.001 electrons per bohr³.", "The remaining notes are on the crystal's structure and ground state.", "The ground state's moments on plutonium are the spins alone, without the orbital moments that spin–orbit coupling brings. The real moments on plutonium, and their order, may be quite different, or they may vanish."]}, "run_times": {"this_property": ["Our DFT code, r²SCAN+rVV10 single point with Bader charges (11 atoms, 288 k-points, spin-polarised): 3.9 min on 16 vCPUs (Intel Xeon)."]}}